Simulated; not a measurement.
{"material": "a (100) superlattice of rutile TiO₂ and SnO₂, with 7 and 1 planes of cations in turn, stress-free", "wanted": "its energy against competing phases", "series": ["a (hkl) superlattice of rutile TiO₂ and SnO₂, with 7 and 1 planes of cations in turn, stress-free: the layers' plane changes", "a (100) superlattice of rutile TiO₂ and SnO₂, stress-free: the number of planes of each changes", "a (100) superlattice of rutile TiO₂ and another oxide, with 7 and 1 planes of cations in turn, stress-free: that oxide changes"], "method": "Plane-wave PAW DFT in VASP 6.6.1 (a patched build, r10), at 0 K and without spin, in a neutral periodic cell, Ti₁₄Sn₂O₃₂. It has a cutoff of 600 eV, mostly the GW potentials, a correction for Pulay stress, and 24 k-points, moved a quarter of a step off Γ. The learned potential PET-MAD searched for distortions from 34 shaken starts, and PBEsol relaxed its lowest 2 minima and went on from the lowest. Each functional relaxed the atoms and the lattice itself, and went on downhill wherever a vibration at Γ was unstable, alone or with a strain, whose stiffness was taken from the learned potential. So only distortions with this cell's period were tried. Each other phase has its own search and relaxations, in a cell and on a k-mesh of its own. HSE06's energies are for the r²SCAN+rVV10 structures, as PBEsol's on a fine k-mesh plus the hybrid's change from it on a coarse one.", "definitions": "A formula unit is that of the undoped host, TiO₂, with its share of any added or missing atoms. Energies have no zero-point or thermal part, and no surfaces. A cell's framework is the bonds of the cations on Ti's sites, up to 1.3 times each one's mean length. The cell counts as its phase while it keeps most of the ideal framework's bonds, gains few others, and keeps roughly its shape, so it may be tilted, distorted, or rebuilt around a dopant. Coordinations are Hoppe's effective ones. Other compounds of these elements, which weren't tried, may lie lower.", "known_errors": ["Against measurements, where the first method is judged by marks that were set beforehand.", "The enthalpy from undoped rutile to anatase, brookite and α-PbO₂-type TiO₂, in r²SCAN+rVV10, PBEsol, the LDA and HSE06: 3 changes are off by 169%, 287%, 240% and 305% of their mean size (mark 50%); the sign is right in 0, 0, 0 and 0 of 3 (mark 100%). That misses.", "No superlattice has a check against measurements.", "No energy of splitting has a check against measurements.", "In four cases, finer k-meshes moved these energies by up to 1.5 meV per formula unit (6% of that difference), and HSE06's by up to 4 meV (1% of that one).", "The learned potential slightly favours polar forms. Of the first 135 cells that were searched again from another seed, two ended lower, by 1 and 4 meV per formula unit. "], "a_formula_unit_could_split_into": {"rutile TiO₂": 0.875, "rutile SnO₂": 0.125}, "its energy over the compounds into which it could split, in meV per formula unit": {"r²SCAN+rVV10": 29.0, "PBEsol": 30.6, "LDA": 32.1, "HSE06": 29.9, "methods_agree_on_the_sign": "yes"}, "each_phase_in_r²SCAN+rVV10": {"rutile": {"space_group": "P2/m", "a_b_c_A": [4.61, 4.603, 2.981], "volume_per_formula_unit_A3": 31.63, "mean_bond_A_and_coordination": {"Ti": [1.959, 6.0], "Sn": [2.035, 6.0]}, "framework's_bonds": {"ideal": 96, "lost": 0, "new": 0}, "largest_shift_from_an_ideal_site_A": 0.11, "HSE06_gap_eV": 3.43}, "rutile TiO₂": {"space_group": "P4_2/mnm", "a_b_c_A": [4.584, 4.584, 2.951], "volume_per_formula_unit_A3": 31.0, "mean_bond_A_and_coordination": {"Ti": [1.954, 6.0]}, "framework's_bonds": {"ideal": 48, "lost": 0, "new": 0}, "largest_shift_from_an_ideal_site_A": 0.0, "HSE06_gap_eV": 3.4}, "rutile SnO₂": {"space_group": "P4_2/mnm", "a_b_c_A": [4.747, 4.747, 3.201], "volume_per_formula_unit_A3": 36.07, "mean_bond_A_and_coordination": {"Sn": [2.061, 6.0]}, "framework's_bonds": {"ideal": 48, "lost": 0, "new": 0}, "largest_shift_from_an_ideal_site_A": 0.01, "HSE06_gap_eV": 2.91}}, "run_times": ["a search with the learned potential PET-MAD, 3 runs (24 to 48 atoms): 56 to 186 s each on 16 vCPUs (AMD EPYC).", "PBEsol relaxation in VASP, 5 runs (48 atoms): 748 to 2,427 s each on 32 vCPUs (AMD EPYC, Intel Xeon).", "PBEsol forces on displaced atoms in VASP, 20 runs (48 atoms): 1,234 to 4,117 s each on 32 vCPUs (AMD EPYC, Intel Xeon).", "r²SCAN+rVV10 relaxation in VASP, 2 runs (48 atoms): 6,763 to 6,913 s each on 32 vCPUs (AMD EPYC, Intel Xeon).", "a relaxation in VASP, with no result as it passed its time limit: 7,204 s on 32 vCPUs (AMD EPYC).", "PBEsol permittivity and Born charges by perturbation theory in VASP, 2 runs (48 atoms): 11,734 to 14,152 s each on 32 vCPUs (AMD EPYC, Intel Xeon).", "r²SCAN+rVV10 forces on displaced atoms in VASP, 9 runs (48 atoms): 1,969 to 3,090 s each on 32 vCPUs (AMD EPYC, Intel Xeon).", "r²SCAN+rVV10 relaxation under constant forces in VASP (48 atoms): 3,452 s on 32 vCPUs (AMD EPYC).", "r²SCAN+rVV10 levels on a fine mesh in VASP (48 atoms): 1,207 s on 32 vCPUs (AMD EPYC).", "PBEsol relaxation under constant forces in VASP (48 atoms): 1,937 s on 32 vCPUs (AMD EPYC).", "PBEsol levels on a fine mesh in VASP, 2 runs (48 atoms): 562 to 869 s each on 32 vCPUs (AMD EPYC).", "LDA relaxation in VASP, 2 runs (48 atoms): 1,182 to 1,898 s each on 32 vCPUs (AMD EPYC, Intel Xeon).", "LDA forces on displaced atoms in VASP, 5 runs (48 atoms): 1,769 to 3,324 s each on 32 vCPUs (AMD EPYC).", "LDA permittivity and Born charges by perturbation theory in VASP (48 atoms): 17,698 s on 32 vCPUs (Intel Xeon).", "LDA relaxation under constant forces in VASP (48 atoms): 1,726 s on 32 vCPUs (AMD EPYC).", "LDA levels on a fine mesh in VASP (48 atoms): 686 s on 32 vCPUs (AMD EPYC).", "HSE06 single point in VASP, 3 runs (24 to 48 atoms): 648 to 4,154 s each on 32 vCPUs (AMD EPYC, Intel Xeon).", "dielectric-dependent hybrid single point in VASP (48 atoms): 2,350 s on 32 vCPUs (AMD EPYC).", "PBEsol relaxation in VASP, 6 runs (24 atoms): 154 to 585 s each on 16 vCPUs (AMD EPYC, Intel Xeon).", "PBEsol forces on displaced atoms in VASP, 9 runs (24 atoms): 512 to 931 s each on 16 vCPUs (AMD EPYC, Intel Xeon).", "r²SCAN+rVV10 relaxation in VASP, 3 runs (24 atoms): 811 to 1,492 s each on 16 vCPUs (AMD EPYC).", "PBEsol permittivity and Born charges by perturbation theory in VASP, 2 runs (24 atoms): 1,226 to 1,533 s each on 16 vCPUs (AMD EPYC).", "r²SCAN+rVV10 forces on displaced atoms in VASP, 4 runs (24 atoms): 730 to 854 s each on 16 vCPUs (Intel Xeon).", "LDA relaxation in VASP, 2 runs (24 atoms): 320 to 877 s each on 16 vCPUs (AMD EPYC).", "LDA forces on displaced atoms in VASP, 2 runs (24 atoms): 286 to 532 s each on 16 vCPUs (AMD EPYC, Intel Xeon).", "PBEsol levels on a fine mesh in VASP, 2 runs (24 atoms): 229 to 295 s each on 16 vCPUs (AMD EPYC, Intel Xeon)."]}